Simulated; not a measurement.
{"formula": "Ba2CaGa2O6", "space_group": "I4/mmm", "property": "electric field gradients and quadrupole couplings", "method": {"name": "r²SCAN", "program": "dft", "known_error": "In our tests on 74 crystals, 83 quadrupole couplings of various elements lay typically 10% from the measured ones, and within 25% four times in five, though small ones can be far off."}, "notes": ["The gradients are for atoms at rest. Vzz is the tensor's principal value of largest size. A coupling is the size of eQVzz/h, for the isotope's tabulated quadrupole moment Q (Stone, IAEA, INDC(NDS)-0833, 2021). A site's number counts its element's sites in the structure's order.", "The remaining notes are on the crystal's structure and ground state.", "The gap in r²SCAN is typically 20 to 30% too narrow, by our tests."], "structure": {"cell": {"a": 3.892, "c": 20.43}, "sites": [["Ba", "4e", 0, 0, 0.1782], ["Ca", "2a", 0, 0, 0], ["Ga", "4e", 0, 0, 0.4062], ["O", "4e", 0, 0, 0.3133], ["O", "8g", 0, 0.5, 0.0748]], "relaxed_in": "r²SCAN", "starting_structure": "a calculated one from the Open Quantum Materials Database"}, "values": {"sites": {"Ba": {"Vzz_1e21_V_per_m2": 2.29, "asymmetry": 0.0, "isotope": "137Ba", "quadrupole_coupling_size_MHz": 13.1, "highest_NQR_line_MHz": 6.53}, "Ca": {"Vzz_1e21_V_per_m2": -1.35, "asymmetry": 0.0, "isotope": "43Ca", "quadrupole_coupling_size_MHz": 1.33, "highest_NQR_line_MHz": 0.285}, "Ga": {"Vzz_1e21_V_per_m2": 1.93, "asymmetry": 0.0, "Vzz_axis": "along c (towards a neighbouring O)", "isotope": "69Ga", "quadrupole_coupling_size_MHz": 7.99, "highest_NQR_line_MHz": 4.0}, "O1": {"Vzz_1e21_V_per_m2": 6.04, "asymmetry": 0.0, "isotope": "17O", "quadrupole_coupling_size_MHz": 3.74, "highest_NQR_line_MHz": 1.12}, "O2": {"Vzz_1e21_V_per_m2": 9.72, "asymmetry": 0.44, "isotope": "17O", "quadrupole_coupling_size_MHz": 6.02, "highest_NQR_line_MHz": 1.74}}}, "ground_state": {"method": "r²SCAN", "program": "dft", "energy_above_hull_meV_per_atom": 65, "magnetic_order": "none"}, "notes_on_the_results": {"notes": ["By Löwdin's projections, Ga's p orbital along the axis of Vzz holds 0.44 electrons, and the two across it 0.46 each on average. These counts move charge from anions to cations, so they compare only between sites with like neighbours, and to about 0.03 electron. In our tests an imbalance of under 0.2 electron followed the gradient poorly."]}, "run_times": {"this_property": ["r²SCAN single point with electric field gradients (11 atoms, 256 k-points): 10 s on 4 vCPUs (AMD EPYC).", "r²SCAN single point (11 atoms, 256 k-points): 12 s on 4 vCPUs (AMD EPYC).", "Together these used 88 vCPU-seconds."]}}